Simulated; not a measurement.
{"series": "A free film of polar orthorhombic (Pca2₁) HfO2 with (111) faces, at its crystal's own lattice, with 1 × (OH⁻ added on the polarisation's positive face and H⁺ added on its negative one) in the cell", "what_changes": "the thickness", "about": "These values are gathered from the members' own records, and the series may have further members that aren't given here. A pair of members is compared in the methods that have both. The methods disagree on it if two put it in opposite orders, each by more than any stated margin, and it's otherwise too close to tell if one is within that margin. Signs are counted likewise. A percentage is null where the mean size is within the margin. Agreement between methods doesn't show that they're right.", "quantities": [{"quantity": "the mean surface energy of its two faces, against free H2O at 0 K, in J/m²", "methods_and_checks": ["Single points, in VASP unless another code is named, on r²SCAN+rVV10 structures that the learned potential PET-MAD searched, at 0 K with static nuclei. One-shot HSE06 is HSE06's energy and levels on r²SCAN+rVV10's orbitals, without self-consistency. It hasn't been checked against measurements. A search with twice the effort, from another seed, found a lower form, by over 0.02 J/m², in 3 of 34 films with an ending or moved ions that keep their phase. The largest gain was 0.09 J/m², or 8% of their mean surface energy. The records give the forms so found, but a film with no such start may have missed as much."], "members": [{"member": "2 layers", "note": "Its polar shift is only rough, and can be off by up to 40% of the crystal's. It's taken from its middle cations' bonded anions alone, as the film is too thin or too rearranged for their whole cages.", "r²SCAN+rVV10": 1.267, "r²SCAN": 1.051, "PBEsol": 0.995, "LDA": 1.174, "one-shot HSE06": 0.952, "HSE06": 0.947}, {"member": "3 layers", "r²SCAN+rVV10": 1.284, "r²SCAN": 1.066, "PBEsol": 1.004, "LDA": 1.175, "one-shot HSE06": 0.978, "HSE06": 0.974}, {"member": "4 layers", "r²SCAN+rVV10": 1.281, "r²SCAN": 1.06, "PBEsol": 0.998, "LDA": 1.169, "one-shot HSE06": 0.973}, {"member": "5 layers", "r²SCAN+rVV10": 1.283, "r²SCAN": 1.061, "PBEsol": 0.999, "LDA": 1.17, "one-shot HSE06": 0.973}, {"member": "6 layers", "r²SCAN+rVV10": 1.283, "r²SCAN": 1.06, "PBEsol": 0.999, "LDA": 1.171, "one-shot HSE06": 0.972}, {"member": "8 layers", "r²SCAN+rVV10": 1.284, "r²SCAN": 1.06, "PBEsol": 0.999, "LDA": 1.171, "one-shot HSE06": 0.97}, {"member": "10 layers", "r²SCAN+rVV10": 1.285, "r²SCAN": 1.061, "PBEsol": 0.999, "LDA": 1.172, "one-shot HSE06": 0.971}], "agreement": {"margin": 0.02, "all methods": {"on_each_member's_sign": {"agree": 7, "disagree": 0}, "on_each_pair's_order": {"agree": 0, "disagree": 0, "too_close_to_tell": 21}}, "r²SCAN against r²SCAN+rVV10": {"on_each_member's_sign": {"agree": 7, "disagree": 0}, "on_each_pair's_order": {"agree": 0, "disagree": 0, "too_close_to_tell": 21}, "mean_difference": -0.221, "mean_absolute_difference_as_percent_of_the_mean_size": 17.3, "mean_absolute_difference_in_changes_between_members_as_percent_of_their_mean_size": null}, "PBEsol against r²SCAN+rVV10": {"on_each_member's_sign": {"agree": 7, "disagree": 0}, "on_each_pair's_order": {"agree": 0, "disagree": 0, "too_close_to_tell": 21}, "mean_difference": -0.282, "mean_absolute_difference_as_percent_of_the_mean_size": 22.0, "mean_absolute_difference_in_changes_between_members_as_percent_of_their_mean_size": null}, "LDA against r²SCAN+rVV10": {"on_each_member's_sign": {"agree": 7, "disagree": 0}, "on_each_pair's_order": {"agree": 0, "disagree": 0, "too_close_to_tell": 21}, "mean_difference": -0.109, "mean_absolute_difference_as_percent_of_the_mean_size": 8.5, "mean_absolute_difference_in_changes_between_members_as_percent_of_their_mean_size": null}, "one-shot HSE06 against r²SCAN+rVV10": {"on_each_member's_sign": {"agree": 7, "disagree": 0}, "on_each_pair's_order": {"agree": 0, "disagree": 0, "too_close_to_tell": 21}, "mean_difference": -0.311, "mean_absolute_difference_as_percent_of_the_mean_size": 24.3, "mean_absolute_difference_in_changes_between_members_as_percent_of_their_mean_size": null}, "HSE06 against r²SCAN+rVV10": {"on_each_member's_sign": {"agree": 2, "disagree": 0}, "on_each_pair's_order": {"agree": 0, "disagree": 0, "too_close_to_tell": 1}, "mean_difference": -0.315, "mean_absolute_difference_as_percent_of_the_mean_size": 24.7, "mean_absolute_difference_in_changes_between_members_as_percent_of_their_mean_size": null}}}, {"quantity": "the film's energy over the compound's usual crystal, against free H2O at 0 K, in meV per cation", "methods_and_checks": ["Single points, in VASP unless another code is named, on r²SCAN+rVV10 structures that the learned potential PET-MAD searched, at 0 K with static nuclei. One-shot HSE06 is HSE06's energy and levels on r²SCAN+rVV10's orbitals, without self-consistency. It hasn't been checked against measurements. A search with twice the effort, from another seed, found a lower form, by over 0.02 J/m², in 3 of 34 films with an ending or moved ions that keep their phase. The largest gain was 0.09 J/m², or 8% of their mean surface energy. The records give the forms so found, but a film with no such start may have missed as much."], "members": [{"member": "2 layers", "note": "Its polar shift is only rough, and can be off by up to 40% of the crystal's. It's taken from its middle cations' bonded anions alone, as the film is too thin or too rearranged for their whole cages.", "r²SCAN+rVV10": 932.9, "r²SCAN": 798.6, "PBEsol": 757.6, "LDA": 871.2, "one-shot HSE06": 738.8, "HSE06": 736.4}, {"member": "3 layers", "r²SCAN+rVV10": 644.8, "r²SCAN": 559.5, "PBEsol": 529.1, "LDA": 597.5, "one-shot HSE06": 528.9, "HSE06": 527.8}, {"member": "4 layers", "r²SCAN+rVV10": 493.8, "r²SCAN": 433.0, "PBEsol": 409.9, "LDA": 458.4, "one-shot HSE06": 413.0}, {"member": "5 layers", "r²SCAN+rVV10": 404.6, "r²SCAN": 359.1, "PBEsol": 340.1, "LDA": 376.5, "one-shot HSE06": 344.5}, {"member": "6 layers", "r²SCAN+rVV10": 344.6, "r²SCAN": 309.3, "PBEsol": 293.3, "LDA": 322.3, "one-shot HSE06": 298.9}, {"member": "8 layers", "r²SCAN+rVV10": 269.9, "r²SCAN": 247.5, "PBEsol": 235.0, "LDA": 253.8, "one-shot HSE06": 241.7}, {"member": "10 layers", "r²SCAN+rVV10": 224.9, "r²SCAN": 210.4, "PBEsol": 200.0, "LDA": 212.8, "one-shot HSE06": 208.0}], "agreement": {"margin": 3.0, "all methods": {"on_each_member's_sign": {"agree": 7, "disagree": 0}, "on_each_pair's_order": {"agree": 21, "disagree": 0}}, "r²SCAN against r²SCAN+rVV10": {"on_each_member's_sign": {"agree": 7, "disagree": 0}, "on_each_pair's_order": {"agree": 21, "disagree": 0}, "mean_difference": -56.9, "mean_absolute_difference_as_percent_of_the_mean_size": 12.0, "mean_absolute_difference_in_changes_between_members_as_percent_of_their_mean_size": 16.9}, "PBEsol against r²SCAN+rVV10": {"on_each_member's_sign": {"agree": 7, "disagree": 0}, "on_each_pair's_order": {"agree": 21, "disagree": 0}, "mean_difference": -78.6, "mean_absolute_difference_as_percent_of_the_mean_size": 16.6, "mean_absolute_difference_in_changes_between_members_as_percent_of_their_mean_size": 21.3}, "LDA against r²SCAN+rVV10": {"on_each_member's_sign": {"agree": 7, "disagree": 0}, "on_each_pair's_order": {"agree": 21, "disagree": 0}, "mean_difference": -31.9, "mean_absolute_difference_as_percent_of_the_mean_size": 6.7, "mean_absolute_difference_in_changes_between_members_as_percent_of_their_mean_size": 7.4}, "one-shot HSE06 against r²SCAN+rVV10": {"on_each_member's_sign": {"agree": 7, "disagree": 0}, "on_each_pair's_order": {"agree": 21, "disagree": 0}, "mean_difference": -77.4, "mean_absolute_difference_as_percent_of_the_mean_size": 16.3, "mean_absolute_difference_in_changes_between_members_as_percent_of_their_mean_size": 24.5}, "HSE06 against r²SCAN+rVV10": {"on_each_member's_sign": {"agree": 2, "disagree": 0}, "on_each_pair's_order": {"agree": 1, "disagree": 0}, "mean_difference": -157.0, "mean_absolute_difference_as_percent_of_the_mean_size": 19.9, "mean_absolute_difference_in_changes_between_members_as_percent_of_their_mean_size": 27.6}}}, {"quantity": "the film's gap, in eV", "methods_and_checks": ["Single points, in VASP unless another code is named, on r²SCAN+rVV10 structures that the learned potential PET-MAD searched, at 0 K with static nuclei. One-shot HSE06 is HSE06's energy and levels on r²SCAN+rVV10's orbitals, without self-consistency. The crystals' ionisation energies in HSE06, one-shot or self-consistent, against 9 from photoemission on oxides and GaN: 7% off on average (our mark is 10%), and 3 are too large in size; the changes between them are 71% off (mark 50%), and 24 of 27 go the right way. This missed our marks. A search with twice the effort, from another seed, found a lower form, by over 0.02 J/m², in 3 of 34 films with an ending or moved ions that keep their phase. The largest gain was 0.09 J/m², or 8% of their mean surface energy. The records give the forms so found, but a film with no such start may have missed as much. With hydrogen on the faces, the levels depend on which of several nearly tied arrangements is lowest. In 33 of our first 94 watered films with several forms, those within 0.1 eV of each other differed by over 0.5 eV in the vacuum's step, and by up to 1.9 eV, or 30% of an ionisation energy. One-shot gaps are wider than self-consistent ones by 10% in TiO2, 32% in CeO2, and within 5% of them in our other compounds that had both."], "members": [{"member": "2 layers", "note": "Its polar shift is only rough, and can be off by up to 40% of the crystal's. It's taken from its middle cations' bonded anions alone, as the film is too thin or too rearranged for their whole cages.", "r²SCAN+rVV10": 4.53, "one-shot HSE06": 5.71, "HSE06": 5.57}, {"member": "3 layers", "r²SCAN+rVV10": 4.41, "one-shot HSE06": 5.66, "HSE06": 5.54}, {"member": "4 layers", "r²SCAN+rVV10": 4.45, "one-shot HSE06": 5.69}, {"member": "5 layers", "r²SCAN+rVV10": 4.45, "one-shot HSE06": 5.69}, {"member": "6 layers", "r²SCAN+rVV10": 4.4, "one-shot HSE06": 5.66}, {"member": "8 layers", "r²SCAN+rVV10": 4.26, "one-shot HSE06": 5.52}, {"member": "10 layers", "r²SCAN+rVV10": 4.12, "one-shot HSE06": 5.38}], "agreement": {"margin": 0.05, "all methods": {"on_each_member's_sign": {"agree": 7, "disagree": 0}, "on_each_pair's_order": {"agree": 11, "disagree": 0, "too_close_to_tell": 10}}, "one-shot HSE06 against r²SCAN+rVV10": {"on_each_member's_sign": {"agree": 7, "disagree": 0}, "on_each_pair's_order": {"agree": 11, "disagree": 0, "too_close_to_tell": 10}, "mean_difference": 1.24, "mean_absolute_difference_as_percent_of_the_mean_size": 28.4, "mean_absolute_difference_in_changes_between_members_as_percent_of_their_mean_size": 18.1}, "HSE06 against r²SCAN+rVV10": {"on_each_member's_sign": {"agree": 2, "disagree": 0}, "on_each_pair's_order": {"agree": 0, "disagree": 0, "too_close_to_tell": 1}, "mean_difference": 1.08, "mean_absolute_difference_as_percent_of_the_mean_size": 24.3, "mean_absolute_difference_in_changes_between_members_as_percent_of_their_mean_size": 75.0}}}, {"quantity": "the crystal's ionisation energy through the film's faces, as their mean, in eV", "methods_and_checks": ["Single points, in VASP unless another code is named, on r²SCAN+rVV10 structures that the learned potential PET-MAD searched, at 0 K with static nuclei. One-shot HSE06 is HSE06's energy and levels on r²SCAN+rVV10's orbitals, without self-consistency. The crystals' ionisation energies in HSE06, one-shot or self-consistent, against 9 from photoemission on oxides and GaN: 7% off on average (our mark is 10%), and 3 are too large in size; the changes between them are 71% off (mark 50%), and 24 of 27 go the right way. This missed our marks. A search with twice the effort, from another seed, found a lower form, by over 0.02 J/m², in 3 of 34 films with an ending or moved ions that keep their phase. The largest gain was 0.09 J/m², or 8% of their mean surface energy. The records give the forms so found, but a film with no such start may have missed as much. With hydrogen on the faces, the levels depend on which of several nearly tied arrangements is lowest. In 33 of our first 94 watered films with several forms, those within 0.1 eV of each other differed by over 0.5 eV in the vacuum's step, and by up to 1.9 eV, or 30% of an ionisation energy. One-shot gaps are wider than self-consistent ones by 10% in TiO2, 32% in CeO2, and within 5% of them in our other compounds that had both."], "members": [{"member": "2 layers", "note": "Its polar shift is only rough, and can be off by up to 40% of the crystal's. It's taken from its middle cations' bonded anions alone, as the film is too thin or too rearranged for their whole cages.", "r²SCAN+rVV10": 6.95, "one-shot HSE06": 7.7, "HSE06": 7.69}, {"member": "3 layers", "r²SCAN+rVV10": 6.84, "one-shot HSE06": 7.59, "HSE06": 7.55}, {"member": "4 layers", "r²SCAN+rVV10": 6.81, "one-shot HSE06": 7.56}, {"member": "5 layers", "r²SCAN+rVV10": 6.76, "one-shot HSE06": 7.52}, {"member": "6 layers", "r²SCAN+rVV10": 6.78, "one-shot HSE06": 7.53}, {"member": "8 layers", "r²SCAN+rVV10": 6.77, "one-shot HSE06": 7.53}, {"member": "10 layers", "r²SCAN+rVV10": 6.77, "one-shot HSE06": 7.52}], "agreement": {"margin": 0.05, "all methods": {"on_each_member's_sign": {"agree": 7, "disagree": 0}, "on_each_pair's_order": {"agree": 10, "disagree": 0, "too_close_to_tell": 11}}, "one-shot HSE06 against r²SCAN+rVV10": {"on_each_member's_sign": {"agree": 7, "disagree": 0}, "on_each_pair's_order": {"agree": 10, "disagree": 0, "too_close_to_tell": 11}, "mean_difference": 0.753, "mean_absolute_difference_as_percent_of_the_mean_size": 11.1, "mean_absolute_difference_in_changes_between_members_as_percent_of_their_mean_size": 6.7}, "HSE06 against r²SCAN+rVV10": {"on_each_member's_sign": {"agree": 2, "disagree": 0}, "on_each_pair's_order": {"agree": 1, "disagree": 0}, "mean_difference": 0.725, "mean_absolute_difference_as_percent_of_the_mean_size": 10.5, "mean_absolute_difference_in_changes_between_members_as_percent_of_their_mean_size": 27.3}}}, {"quantity": "the energy of the change from the bare film, against free H2O at 0 K, in eV for each pair of charges", "methods_and_checks": ["Single points, in VASP unless another code is named, on r²SCAN+rVV10 structures that the learned potential PET-MAD searched, at 0 K with static nuclei. One-shot HSE06 is HSE06's energy and levels on r²SCAN+rVV10's orbitals, without self-consistency. It hasn't been checked against measurements. A search with twice the effort, from another seed, found a lower form, by over 0.02 J/m², in 3 of 34 films with an ending or moved ions that keep their phase. The largest gain was 0.09 J/m², or 8% of their mean surface energy. The records give the forms so found, but a film with no such start may have missed as much."], "members": [{"member": "2 layers", "note": "Its polar shift is only rough, and can be off by up to 40% of the crystal's. It's taken from its middle cations' bonded anions alone, as the film is too thin or too rearranged for their whole cages.", "r²SCAN+rVV10": -1.885, "r²SCAN": -1.745, "PBEsol": -1.617, "LDA": -1.973, "one-shot HSE06": -1.557, "HSE06": -1.555}, {"member": "3 layers", "r²SCAN+rVV10": -2.215, "r²SCAN": -2.029, "PBEsol": -1.916, "LDA": -2.318, "one-shot HSE06": -1.747, "HSE06": -1.74}, {"member": "4 layers", "r²SCAN+rVV10": -2.477, "r²SCAN": -2.274, "PBEsol": -2.172, "LDA": -2.596, "one-shot HSE06": -1.97}, {"member": "5 layers", "r²SCAN+rVV10": -2.69, "r²SCAN": -2.473, "PBEsol": -2.371, "LDA": -2.797, "one-shot HSE06": -2.154}, {"member": "6 layers", "r²SCAN+rVV10": -2.912, "r²SCAN": -2.68, "PBEsol": -2.579, "LDA": -3.014, "one-shot HSE06": -2.344}, {"member": "8 layers", "r²SCAN+rVV10": -3.346, "r²SCAN": -3.082, "PBEsol": -2.991, "LDA": -3.448, "one-shot HSE06": -2.714}, {"member": "10 layers", "r²SCAN+rVV10": -3.778, "r²SCAN": -3.483, "PBEsol": -3.4, "LDA": -3.879, "one-shot HSE06": -3.055}], "agreement": {"margin": 0.03, "all methods": {"on_each_member's_sign": {"agree": 7, "disagree": 0}, "on_each_pair's_order": {"agree": 21, "disagree": 0}}, "r²SCAN against r²SCAN+rVV10": {"on_each_member's_sign": {"agree": 7, "disagree": 0}, "on_each_pair's_order": {"agree": 21, "disagree": 0}, "mean_difference": 0.22, "mean_absolute_difference_as_percent_of_the_mean_size": 8.0, "mean_absolute_difference_in_changes_between_members_as_percent_of_their_mean_size": 7.8}, "PBEsol against r²SCAN+rVV10": {"on_each_member's_sign": {"agree": 7, "disagree": 0}, "on_each_pair's_order": {"agree": 21, "disagree": 0}, "mean_difference": 0.322, "mean_absolute_difference_as_percent_of_the_mean_size": 11.7, "mean_absolute_difference_in_changes_between_members_as_percent_of_their_mean_size": 5.6}, "LDA against r²SCAN+rVV10": {"on_each_member's_sign": {"agree": 7, "disagree": 0}, "on_each_pair's_order": {"agree": 21, "disagree": 0}, "mean_difference": -0.103, "mean_absolute_difference_as_percent_of_the_mean_size": 3.7, "mean_absolute_difference_in_changes_between_members_as_percent_of_their_mean_size": 1.3}, "one-shot HSE06 against r²SCAN+rVV10": {"on_each_member's_sign": {"agree": 7, "disagree": 0}, "on_each_pair's_order": {"agree": 21, "disagree": 0}, "mean_difference": 0.537, "mean_absolute_difference_as_percent_of_the_mean_size": 19.5, "mean_absolute_difference_in_changes_between_members_as_percent_of_their_mean_size": 18.8}, "HSE06 against r²SCAN+rVV10": {"on_each_member's_sign": {"agree": 2, "disagree": 0}, "on_each_pair's_order": {"agree": 1, "disagree": 0}, "mean_difference": 0.402, "mean_absolute_difference_as_percent_of_the_mean_size": 19.6, "mean_absolute_difference_in_changes_between_members_as_percent_of_their_mean_size": 43.9}}}, {"quantity": "the mean surface stress, in N/m", "methods_and_checks": ["Single points, in VASP unless another code is named, on r²SCAN+rVV10 structures that the learned potential PET-MAD searched, at 0 K with static nuclei. One-shot HSE06 is HSE06's energy and levels on r²SCAN+rVV10's orbitals, without self-consistency. It hasn't been checked against measurements. A search with twice the effort, from another seed, found a lower form, by over 0.02 J/m², in 3 of 34 films with an ending or moved ions that keep their phase. The largest gain was 0.09 J/m², or 8% of their mean surface energy. The records give the forms so found, but a film with no such start may have missed as much."], "members": [{"member": "2 layers", "note": "Its polar shift is only rough, and can be off by up to 40% of the crystal's. It's taken from its middle cations' bonded anions alone, as the film is too thin or too rearranged for their whole cages.", "r²SCAN+rVV10": 3.46}, {"member": "3 layers", "r²SCAN+rVV10": 4.23}, {"member": "4 layers", "r²SCAN+rVV10": 4.23}, {"member": "5 layers", "r²SCAN+rVV10": 4.26}, {"member": "6 layers", "r²SCAN+rVV10": 4.34}, {"member": "8 layers", "r²SCAN+rVV10": 4.38}, {"member": "10 layers", "r²SCAN+rVV10": 4.42}]}, {"quantity": "the vacuum's level beside the polarisation's negative face, over that beside its positive one, in eV", "methods_and_checks": ["Single points, in VASP unless another code is named, on r²SCAN+rVV10 structures that the learned potential PET-MAD searched, at 0 K with static nuclei. One-shot HSE06 is HSE06's energy and levels on r²SCAN+rVV10's orbitals, without self-consistency. It hasn't been checked against measurements. A search with twice the effort, from another seed, found a lower form, by over 0.02 J/m², in 3 of 34 films with an ending or moved ions that keep their phase. The largest gain was 0.09 J/m², or 8% of their mean surface energy. The records give the forms so found, but a film with no such start may have missed as much. With hydrogen on the faces, the levels depend on which of several nearly tied arrangements is lowest. In 33 of our first 94 watered films with several forms, those within 0.1 eV of each other differed by over 0.5 eV in the vacuum's step, and by up to 1.9 eV, or 30% of an ionisation energy."], "members": [{"member": "2 layers", "note": "Its polar shift is only rough, and can be off by up to 40% of the crystal's. It's taken from its middle cations' bonded anions alone, as the film is too thin or too rearranged for their whole cages.", "r²SCAN+rVV10": -0.77, "r²SCAN": -0.77, "PBEsol": -0.72, "LDA": -0.71}, {"member": "3 layers", "r²SCAN+rVV10": -0.39, "r²SCAN": -0.39, "PBEsol": -0.37, "LDA": -0.37}, {"member": "4 layers", "r²SCAN+rVV10": -0.43, "r²SCAN": -0.43, "PBEsol": -0.41, "LDA": -0.4}, {"member": "5 layers", "r²SCAN+rVV10": -0.48, "r²SCAN": -0.48, "PBEsol": -0.45, "LDA": -0.44}, {"member": "6 layers", "r²SCAN+rVV10": -0.55, "r²SCAN": -0.56, "PBEsol": -0.52, "LDA": -0.5}, {"member": "8 layers", "r²SCAN+rVV10": -0.7, "r²SCAN": -0.7, "PBEsol": -0.65, "LDA": -0.62}, {"member": "10 layers", "r²SCAN+rVV10": -0.84, "r²SCAN": -0.84, "PBEsol": -0.76, "LDA": -0.73}], "agreement": {"margin": 0.05, "all methods": {"on_each_member's_sign": {"agree": 7, "disagree": 0}, "on_each_pair's_order": {"agree": 18, "disagree": 0, "too_close_to_tell": 3}}, "r²SCAN against r²SCAN+rVV10": {"on_each_member's_sign": {"agree": 7, "disagree": 0}, "on_each_pair's_order": {"agree": 19, "disagree": 0, "too_close_to_tell": 2}, "mean_difference": -0.00143, "mean_absolute_difference_as_percent_of_the_mean_size": 0.2, "mean_absolute_difference_in_changes_between_members_as_percent_of_their_mean_size": 1.3}, "PBEsol against r²SCAN+rVV10": {"on_each_member's_sign": {"agree": 7, "disagree": 0}, "on_each_pair's_order": {"agree": 18, "disagree": 0, "too_close_to_tell": 3}, "mean_difference": 0.04, "mean_absolute_difference_as_percent_of_the_mean_size": 6.7, "mean_absolute_difference_in_changes_between_members_as_percent_of_their_mean_size": 11.6}, "LDA against r²SCAN+rVV10": {"on_each_member's_sign": {"agree": 7, "disagree": 0}, "on_each_pair's_order": {"agree": 18, "disagree": 0, "too_close_to_tell": 3}, "mean_difference": 0.0557, "mean_absolute_difference_as_percent_of_the_mean_size": 9.4, "mean_absolute_difference_in_changes_between_members_as_percent_of_their_mean_size": 17.3}}}, {"quantity": "the polar shift in the film's middle, as a percentage of the crystal's", "methods_and_checks": ["Single points, in VASP unless another code is named, on r²SCAN+rVV10 structures that the learned potential PET-MAD searched, at 0 K with static nuclei. One-shot HSE06 is HSE06's energy and levels on r²SCAN+rVV10's orbitals, without self-consistency. It hasn't been checked against measurements. A search with twice the effort, from another seed, found a lower form, by over 0.02 J/m², in 3 of 34 films with an ending or moved ions that keep their phase. The largest gain was 0.09 J/m², or 8% of their mean surface energy. The records give the forms so found, but a film with no such start may have missed as much. With hydrogen on the faces, the levels depend on which of several nearly tied arrangements is lowest. In 33 of our first 94 watered films with several forms, those within 0.1 eV of each other differed by over 0.5 eV in the vacuum's step, and by up to 1.9 eV, or 30% of an ionisation energy."], "members": [{"member": "2 layers", "note": "Its polar shift is only rough, and can be off by up to 40% of the crystal's. It's taken from its middle cations' bonded anions alone, as the film is too thin or too rearranged for their whole cages."}, {"member": "3 layers", "r²SCAN+rVV10": 102.0}, {"member": "4 layers", "r²SCAN+rVV10": 103.0}, {"member": "5 layers", "r²SCAN+rVV10": 104.0}, {"member": "6 layers", "r²SCAN+rVV10": 103.0}, {"member": "8 layers", "r²SCAN+rVV10": 103.0}, {"member": "10 layers", "r²SCAN+rVV10": 103.0}]}]}